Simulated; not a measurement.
{"formula": "SrN2I2", "space_group": "C2/m", "property": "band gap", "method": {"name": "HSE06, without phonons or spin–orbit coupling, but for the values that name the coupling", "program": "dft"}, "notes": ["HSE06's band edges were sought on its k-mesh, at points where the ground state's bands lie at or near their edges, and where its own levels pointed to a narrower gap. So a place that symmetry doesn't fix is usually taken from those bands, and is only rough.", "The change that spin–orbit coupling makes to the gap is from HSE06 made self-consistent with it.", "Coordinates of k are in the reciprocal axes of the conventional cell."], "caution": "The crystal's structure or ground state is in some doubt; see the notes after the results.", "structure": {"cell": {"a": 8.139, "b": 4.738, "c": 9.782, "beta": 91.68}, "sites": [["Sr", "2a", 0, 0, 0], ["N", "4i", -0.0666, 0, 0.4903], ["I", "4i", 0.3408, 0, 0.1866]], "relaxed_in": "r²SCAN+rVV10", "starting_structure": "a calculated one from the Alexandria database"}, "values": {"band_gap_eV": 5.18, "gap_type": "indirect", "valence_top_at": "Γ", "conduction_bottom_at": "zone-boundary point k = (0.5, 0.5, 0)", "least_direct_gap_eV": 5.63, "least_direct_gap_at": "near k = (0.38, 0.39, 0.17)", "band_gap_with_spin_orbit_eV": 4.83, "least_direct_gap_with_spin_orbit_eV": 5.35}, "ground_state": {"method": "r²SCAN+rVV10", "program": "dft", "energy_above_hull_meV_per_atom": 24, "band_gap_eV": 4.58, "band_gap_with_spin_orbit_eV": 4.26, "magnetic_order": "none"}, "notes_on_the_results": {"notes": ["The remaining notes are on the crystal's structure and ground state.", "The crystal's relaxation moved far from the starting structure."], "on_the_method": {"known_error": "In our tests on ten ionic halides to which it gave 4 to 6 eV, HSE06 was 1.1 to 2.6 eV narrower than the measured band gap."}}, "run_times": {"this_property": ["HSE06 single point with band energies, 2 runs (5 atoms): 16 s (30 k-points, bands at 6 k-points) and 26 s (24 k-points, bands at 2 k-points) on 16 vCPUs (Intel Xeon).", "HSE06+SOC single point with band energies (5 atoms, 24 k-points, bands at 2 k-points): 45 s on 16 vCPUs (Intel Xeon).", "Together these used 23 vCPU-minutes."]}}